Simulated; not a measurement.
{"formula": "RhAs2O6", "space_group": "C2/m", "property": "magnetic ground state among collinear orders", "method": {"name": "r²SCAN", "program": "dft", "known_error": "On insulators without a U in our tests, it told rightly whether a magnet has a net moment or is an antiferromagnet in 124 of 135, missed measured ordered moments by 0.4 μB on average, and gave an order to 9 of 22 that really have none. Its competing phases and elements may have used any of our builds. Put on one zero, their energies agreed within 0.13 meV per atom in nine of ten, but about one magnetic run in fifty ended in another state."}, "notes": ["The moments are spins alone, and a site's is that within a sphere whose radius is about 0.4 of its atom's shortest bond. That holds only a third to three quarters of a 4d or 5d ion's spin.", "A label such as O1 counts that element's sites, in the structure's order."], "caution": "Some of these results are doubtful; see the notes after them.", "structure": {"cell": {"a": 4.927, "b": 8.241, "c": 4.582, "beta": 95.34}, "sites": [["Rh", "2a", 0, 0, 0], ["As", "4h", 0, 0.3344, 0.5], ["O", "4i", 0.3871, 0, 0.7195], ["O", "8j", 0.1679, 0.1838, 0.2774]], "relaxed_in": "r²SCAN", "starting_structure": "a calculated one from the Open Quantum Materials Database"}, "values": {"magnetic_order": "antiferromagnetic", "kind_of_order_is_decided_in_this_method": true, "net_moment_μB_per_formula_unit": 0.0, "site_moments_μB": {"Rh": [0.71, -0.71], "O1": [0.03, -0.03]}, "list_of_orders_from_another_structure_or_filling": [{"order": "parallel spins", "energy_meV_per_magnetic_atom": 0}, {"order": "spins opposed in half of the Rh–Rh pairs at 4.53 Å and 2/3 at 4.84 Å", "energy_meV_per_magnetic_atom": 16.6}, {"order": "an order that has the ground state's share of opposed spins among its nearest pairs (spins opposed in all of the Rh–Rh pairs at 4.53 Å and 2/3 at 4.84 Å)", "energy_meV_per_magnetic_atom": 36}, {"order": "spins opposed in none of the Rh–Rh pairs at 4.53 Å and 2/3 at 4.84 Å", "energy_meV_per_magnetic_atom": 90}]}, "ground_state": {"method": "r²SCAN", "program": "dft", "energy_above_hull_meV_per_atom": 62}, "notes_on_the_results": {"notes": ["By their coarse meshes of k-points, the list's energies can be several meV off.", "The runs in the list of orders may have had another structure, spin state or filling of the orbitals than the ground state, so their energies needn't measure the coupling of its spins.", "The crystal's relaxation began in space group P-31m with 9 atoms in the primitive cell, and didn't keep that symmetry.", "Spins are opposed in all of the Rh–Rh pairs at 4.58 Å and in all at 4.80 Å.", "This is the lowest state found from seven collinear starts and from another calculation's result. The list's distances and energies, per Rh, are from rougher runs with fewer k-points, on the structure to which parallel spins first relaxed. With the two compared states relaxed and with the full k-points, this state lies 8.5 meV per Rh below parallel spins. The two may differ in their structure, moments or orbitals as well as their order, so that needn't be a coupling of the spins, and the lead may be smaller. The list leaves out further states.", "Parallel spins end 136 meV per Rh lower from a later start than from an earlier one, which may come from another structure, other moments or another filling of the orbitals.", "Without a U, the gap in r²SCAN of a compound with moments on an open d shell can be several times too narrow.", "The ground state leaves out spin–orbit coupling, which is strong on Rh, and can change or remove the moments, and with them the order and any gap.", "The search for the ground state also went on from the structure and moments of another calculation of this crystal, which had ended lower than its usual starts, and whose times aren't counted here."]}}